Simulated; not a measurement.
{"formula": "Ba3Nb2O8", "space_group": "R-3m", "property": "Seebeck coefficient against doping and temperature", "of": {"carriers": "holes"}, "method": {"name": "Boltzmann equation at a constant relaxation time, on HSE06's bands with spin–orbit coupling, as our own script fitted them to its levels and r²SCAN's", "program": "The DFT code and BoltzTraP2 26.3.1", "known_error": "In our only tests with gaps over 1 eV in r²SCAN, on three oxides and TiCoSb, whose gaps reach 2.2 eV, it fell short of all 14 measured coefficients, typically by a third."}, "notes": ["BoltzTraP2 interpolated the bands from 100 k-points that symmetry leaves distinct, and misses further points near the edges by about 3 meV.", "Each mass is that of one parabolic band with as many holes and the same conductivity or Seebeck coefficient.", "The values without an axis are for grains of all orientations side by side.", "While one sign of carrier conducts, the coefficient depends on how the relaxation time changes with energy, and not on its length. The second set of values has scattering in proportion to the density of states, which in doped crystals missed measurements by more, nearly always falling short, and sometimes had the wrong sign.", "Doping only moves the Fermi level in the static crystal's bands, which is crude at 10²¹ per cm³. Phonon drag and polarons are left out, and whether the crystal can be so doped or so heated isn't calculated.", "The remaining notes are on the crystal's structure and ground state.", "In a wide-gap oxide of Ti, V, Nb, Ta, Mo or W, the gap in r²SCAN is typically 0 to 15% below the measured edge of absorption, by our tests."], "caution": "Some of these results are doubtful; see the notes after them.", "structure": {"cell": {"a": 6.062, "c": 21.362}, "sites": [["Ba", "3a", 0, 0, 0], ["Ba", "6c", 0, 0, 0.1993], ["Nb", "6c", 0, 0, 0.4056], ["O", "6c", 0, 0, 0.3196], ["O", "18h", 0.1663, 0.8337, 0.5655]], "relaxed_in": "r²SCAN", "starting_structure": "a measured one from the Crystallography Open Database"}, "values": {"net_doping_per_cm3": [1e+18, 1e+19, 1e+20, 1e+21], "seebeck_coefficient_microvolt_per_K": {"300 K": [789, 590, 392, 194], "600 K": [836, 638, 439, 240], "900 K": [865, 667, 468, 270]}, "seebeck_coefficient_with_scattering_by_density_of_states_microvolt_per_K": {"300 K": [752, 553, 356, 164], "600 K": [816, 618, 419, 221], "900 K": [852, 654, 456, 257]}, "seebeck_coefficient_by_axis_microvolt_per_K": {"a": {"300 K": [783, 584, 386, 188], "600 K": [832, 634, 435, 236], "900 K": [865, 666, 468, 269]}, "c": {"300 K": [799, 600, 402, 205], "600 K": [843, 644, 446, 246], "900 K": [866, 668, 469, 270]}}, "conductivity_over_relaxation_time_1e18_per_ohm_m_s": {"300 K": [0.0079, 0.079, 0.78, 7.4], "600 K": [0.0053, 0.052, 0.52, 5.0], "900 K": [0.0037, 0.037, 0.37, 3.6]}, "conductivity_over_relaxation_time_by_axis_1e18_per_ohm_m_s": {"a": {"300 K": [0.0075, 0.075, 0.74, 7.0], "600 K": [0.0048, 0.048, 0.48, 4.5], "900 K": [0.0034, 0.034, 0.34, 3.2]}, "c": {"300 K": [0.0086, 0.086, 0.85, 8.3], "600 K": [0.0062, 0.061, 0.61, 5.9], "900 K": [0.0045, 0.045, 0.44, 4.3]}}, "fermi_level_below_the_valence_band_top_eV": {"300 K": [-0.18, -0.12, -0.06, 0.01], "600 K": [-0.42, -0.3, -0.18, -0.05], "900 K": [-0.67, -0.49, -0.31, -0.13]}, "conductivity_mass_in_electron_masses": {"300 K": [3.6, 3.6, 3.6, 3.8], "600 K": [5.4, 5.4, 5.4, 5.7], "900 K": [7.5, 7.5, 7.6, 7.9]}, "seebeck_mass_in_electron_masses": {"300 K": [9.8, 9.8, 9.8, 9.1], "600 K": [7.1, 7.1, 7.1, 6.7], "900 K": [5.9, 5.9, 5.9, 5.7]}, "highest_power_factor_over_relaxation_time_1e10_W_per_m_K2_s": {"300 K": 28, "600 K": 29, "900 K": 26}, "doping_at_that_power_factor_per_cm3": {"300 K": 1e+21, "600 K": 1e+21, "900 K": 1e+21}, "seebeck_coefficient_at_that_power_factor_microvolt_per_K": {"300 K": 194, "600 K": 240, "900 K": 270}, "gap_of_these_bands_eV": 6.15}, "ground_state": {"method": "r²SCAN", "program": "dft", "energy_above_hull_meV_per_atom": 24, "magnetic_order": "none"}, "notes_on_the_results": {"notes": ["The bands are r²SCAN's, corrected by a fit to HSE06's own levels at 47 k-points. Near the edges the fit misses a point that is left out of it by about 19 meV, on average.", "The bands have a gap of 6.15 eV, against a gap of 5.27 eV in r²SCAN with spin–orbit coupling.", "Within 0.3 eV of their top, the valence bands have maxima at the zone-boundary point k = (0, 0.5, 1) (3 valleys, shared by 2 bands), at the zone-boundary point k = (0, 0, 1.5) (one valley, 0.04 eV lower), at the zone-boundary point k = (0, 0, 1.5) (one valley, 0.10 eV lower), at a point near k = (0.21, 0.22, 1.49) (6 valleys, 0.17 eV lower) and further off at other points. Here k is in the reciprocal axes of the conventional cell. Near the conduction band's bottom the fit misses one of HSE06's own levels by 111 meV. Valleys with a barrier of under 15 meV between them count as one.", "The highest power factor is sought among the dopings of 10¹⁷ to 10²¹ per cm³ that give the coefficient the carriers' own sign, and leave the Fermi level within 0.5 eV of the gap. At 300, 600 and 900 K it is still rising at one of those limits."]}, "run_times": {"this_property": ["r²SCAN+SOC single point with band energies, 6 runs (13 atoms, 50 k-points): from 17 s (bands at 6 k-points) to 64 s (bands at 87 k-points) on 16 vCPUs (AMD EPYC), summing to 3.1 min.", "Gaussian-process model of a hybrid's correction to the bands, 4 runs: 1 to 2 s each on 4 vCPUs, summing to 6 s.", "HSE06+SOC single point with band energies, 3 runs (13 atoms, 25 k-points, light settings): from 7.4 min (bands at 12 k-points) to 12 min (bands at 18 k-points) on 16 vCPUs, summing to 29 min.", "BoltzTraP2, band interpolation and Boltzmann transport (13 atoms, 18 bands, 100 irreducible k-points): 7 s on 4 vCPUs (AMD EPYC).", "BoltzTraP2, band interpolation and search for valleys (13 atoms, 18 bands, 100 irreducible k-points): 3 s on 4 vCPUs (AMD EPYC).", "Together these used 8.5 vCPU-hours."]}}